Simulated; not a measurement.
{"step": "IrCl* → Ir* + Cl*", "covered_by": "I*, 4 in the cell, or 3.9 a nm²", "face": "IrAl(110)", "about": "Part of a network of reactions for the thermal atomic layer deposition of IrAl on itself. The slab was cut from the crystal at rev-vdW-DF2's lattice (a = 3.006 Å), and is 6.5 Å thick, with its lowest 50% of atoms held and Al and Ir outermost. In rev-vdW-DF2 it had the lowest surface energy, by only 1 to 3%, of 8 endings of 5 low-index faces that aren't polar, each in its smallest cell, at chemical potentials midway between those of the film's equilibria with its two neighbouring solids. In rev-vdW-DF2's tests of this slab with Cl, CO and an adatom, a finer k-mesh than the energies' moved an energy of adsorption by up to 0.04 eV (2.2%), a wider cell (where the site was the same) by 0.02 eV (1.0%), and more held layers by 0.08 eV (4.1%), where the percentages are of those energies' mean size.", "method": "Plane-wave PAW DFT in our DFT code. rev-vdW-DF2 made the structures and vibrations, from starts that learned potentials proposed, and r²SCAN+rVV10, optB88-vdW and RPBE are single points on those structures. optB88-vdW is close kin to rev-vdW-DF2, so their agreement shows little. RPBE has no dispersion, so it binds large fragments too weakly, to the slab and to each other. A star marks what is adsorbed. Energies are electronic, with no zero-point energy unless they say so. PET-MAD ran with D3 dispersion. The slab is Al32Ir32, with its lowest 32 atoms held, in a cell of 1.02 nm² by 22.5 Å, with a dipole correction. Its k-mesh is 2×2 shifted for structures and 3×3 for energies, which are extrapolated from a Gaussian smearing of 0.2 eV. Each energy had a search for lower electronic states. rev-vdW-DF2's also tested for a magnet, and the other methods have spin only where it found one. In a bond or a structure the slab's atoms are marked (s) and the layer's (l), and z is from the slab's highest atom under the layer alone. Atoms count as bonded within 1.22 times the sum of their covalent radii plus 0.1 Å, and hollows of different stacking aren't told apart. Wavenumbers are with the slab held still, so by the reduced mass the stretch of a bond to one of its atoms is too low, by up to about half where that atom is much the lighter. The layer is held still too, so the stretch of a heavy atom's bond to one of its light atoms can be several times too low. The layer's copies are spectators, and whatever the equation names is added to them. Every structure has that same count, which stay whole on the slab but are arranged anew, and its energy is taken against the layer alone, as its own search arranged it, which needn't be the lowest way. What is added can squeeze the spectators into the rest of a small cell, which can cost more than on a wide face at this coverage. Only a metal atom that is added, bare or in a complex, may bond to spectators, and not if one of its ligands is their like. Any other bond to one counts as another species, and so as another step. Whether such a layer would form, or last at a process's temperature, isn't tested here. Each reactant and product is at its lowest found, in a cell of its own with the whole layer.", "the_layer_alone_in_rev-vdW-DF2": {"copies_by_their_bonds": {"I to 1 Al and 2 Ir": 4}}, "search": "The learned potential PET-MAD began 18 scans and 40 guesses with the bonds half made, tried tops in 64 further arrangements of the spectators, and refined the lowest. DFT tried 3 of its lowest paths, and a lower one may exist. Moves between sites, of the spectators too, are taken to be faster than the step.", "known_errors": ["Against 15 barriers of small molecules on Ru, Rh, Ir and NiAl, derived from measurements (three are those of functionals that match molecular beams, one of them RPBE), the mean absolute error was 0.41 eV (46% of the mean size) in rev-vdW-DF2, 0.50 (55%) in r²SCAN+rVV10, 0.35 (39%) in optB88-vdW and 0.16 (18%) in RPBE. On average rev-vdW-DF2 put the 7 from the gas 0.56 eV (77%) too low, the 5 splittings on the surface 0.29 eV (31%) too low and the 3 recombinations 0.28 eV (22%) too high. In rev-vdW-DF2, 29 differences between them of over 0.2 eV (0.87 on average) were 58% off, and 86% had the right sign. So rev-vdW-DF2 missed our pass mark (0.2 eV and 25%, with differences under 50% off and 85% right in sign). RPBE met it. Trends between faces are barely tested. No measured case had a halogen, a precursor or a large ligand, or was on Mo or a silicide.", "In all 26 whole reactions that were checked against tabulated enthalpies (of metal halides, carbonyls and RuO₄), all four methods put the way from the gaseous precursor to the film too far uphill, by a mean 1.6 to 1.9 eV a molecule (47% to 57% of the mean size). Their spread doesn't show this error, and how it's shared among the steps is unknown.", "That check is of clean faces. Among spectators only two values were checked, water's binding among O on Ru and CO's barrier to burning among O on Rh (with 0.44 of a layer, against the measured 0.5), and the mean absolute error was 0.18 eV (20% of the mean size) in rev-vdW-DF2, 0.33 (37%) in r²SCAN+rVV10, 0.18 (21%) in optB88-vdW and 0.27 (30%) in RPBE. These are too few for a pass.", "A lower arrangement may exist. A fragment that is no step's reactant has seldom had such a start.", "Of 161 random states and tops on covered faces, a search twice as long from another seed found one lower by over 0.1 eV for 29 (18%), by 1.12 eV at most, and only a higher one for 25. It found one for 1 of the 2 that had none.", "In 14 random cases with no spin in the narrower cells, VASP's r²SCAN+rVV10 gave the saddles' heights over their two ends within 0.008 eV of this program's on average (1.0% of their mean size), and 0.04 eV at worst."], "outcome": "The top is a saddle that was converged on DFT's forces, with a negative curvature along its mode. DFT relaxations from its two sides gave the structures before and after it. Those could stop at 0.05 eV/Å, so either may be a shelf and no true minimum.", "top_above_the_reactants_eV": {"covered": {"rev-vdW-DF2": 0.53, "r²SCAN+rVV10": 0.63, "optB88-vdW": 0.51, "RPBE": 0.55, "range": "0.12 eV, 22% of their mean size (0.12 eV without RPBE)"}, "clean": {"rev-vdW-DF2": 0.64, "r²SCAN+rVV10": 0.66, "optB88-vdW": 0.64, "RPBE": 0.83}}, "top_above_the_products_eV": {"covered": {"rev-vdW-DF2": 0.28, "r²SCAN+rVV10": 0.26, "optB88-vdW": 0.26, "RPBE": 0.26, "range": "0.02 eV, 8% of their mean size (0.02 eV without RPBE)"}, "clean": {"rev-vdW-DF2": 0.09, "r²SCAN+rVV10": 0.06, "optB88-vdW": 0.1, "RPBE": 0.08}}, "reaction_energy_eV": {"covered": {"rev-vdW-DF2": 0.26, "r²SCAN+rVV10": 0.37, "optB88-vdW": 0.24, "RPBE": 0.29, "range": "0.13 eV, 45% of their mean size (0.13 eV without RPBE)", "signs": "agree"}, "clean": {"rev-vdW-DF2": 0.55, "r²SCAN+rVV10": 0.6, "optB88-vdW": 0.54, "RPBE": 0.74}}, "rise_of_the_top_from_the_clean_face_eV": {"rev-vdW-DF2": 0.2, "r²SCAN+rVV10": 0.3, "optB88-vdW": 0.15, "RPBE": 0.47, "range": "0.32 eV, 114% of their mean size (0.15 eV without RPBE)", "signs": "agree"}, "rates": {"about": "By transition-state theory, at kT/h over the highest in free energy of the top and the two sides, with no tunnelling, diffusion or count of equivalent paths. Where two fragments meet, a constant is per site, and is to be multiplied by both coverages. The adsorbate's atoms vibrate harmonically on a rigid slab, with imaginary modes and those under 50 cm⁻¹ raised to that, which understates the entropy of what is loosely bound. They leave out the layer's own vibrations and the entropy of its arrangements.", "°C": [200, 300, 400], "forward": {"rev-vdW-DF2_zero_point_change_to_the_top_eV": -0.02, "rev-vdW-DF2_prefactor_over_the_top_at_300_°C_per_s": "6.1e+12", "log10_rate_constant_per_s": {"rev-vdW-DF2": [7.3, 8.2, 8.9], "r²SCAN+rVV10": [6.2, 7.3, 8.2], "optB88-vdW": [7.5, 8.5, 9.1], "RPBE": [7.1, 8.1, 8.8], "range": [1.3, 1.2, 0.9], "range_without_RPBE": [1.3, 1.2, 0.9]}}, "backward": {"rev-vdW-DF2_zero_point_change_to_the_top_eV": -0.01, "rev-vdW-DF2_prefactor_over_the_top_at_300_°C_per_s": "3.3e+12", "log10_rate_constant_per_s": {"rev-vdW-DF2": [9.6, 10.2, 10.5], "r²SCAN+rVV10": [9.8, 10.3, 10.6], "optB88-vdW": [9.8, 10.3, 10.6], "RPBE": [9.8, 10.3, 10.6], "range": [0.2, 0.1, 0.1], "range_without_RPBE": [0.2, 0.1, 0.1]}}}, "in_rev-vdW-DF2": {"apart": {"IrCl*": "Ir to 2 Al and 2 Ir; Cl to 1 Ir; Ir to a spectator's I", "Ir*": "Ir to 2 Al and 2 Ir; Ir to a spectator's I (×2)", "Cl*": "Cl to 1 Al and 1 Ir"}, "along_the_path": {"before": {"eV_against_the_top_on_the_structures_mesh": -0.22, "parting_Ir1–Cl2_Å": 2.31, "bonded": "Ir to 2 Al and 2 Ir; Cl to 1 Ir; Ir to a spectator's I"}, "top": {"eV_against_the_top_on_the_structures_mesh": 0.0, "parting_Ir1–Cl2_Å": 2.91, "bonded": "Ir to 2 Al and 2 Ir; Cl to 1 Al and 1 Ir; Ir to a spectator's I"}, "after": {"eV_against_the_top_on_the_structures_mesh": -0.08, "parting_Ir1–Cl2_Å": 3.42, "bonded": "Ir to 2 Al and 2 Ir; Cl to 1 Al and 1 Ir; Ir to a spectator's I"}}, "at_the_top": {"bonds_to_the_slab_Å": {"Ir1–Al(s)": [2.3, 2.41], "Ir1–Ir(s)": [2.7, 2.75], "Cl2–Ir(s)": [2.46], "Cl2–Al(s)": [2.82]}, "bader_charge_e": -1.49, "bader_charges_e": {"Ir1": -0.98, "Cl2": -0.52}, "work_function_eV": {"the_layer_alone": 4.55, "with_it": 4.94}, "wavenumbers_cm-1": "85i 95 97 128 153 232", "to_the_nearest_spectators_Å": ["Ir1–I(l) 2.67", "Cl2–I(l) 3.78", "Cl2–I(l) 4.20"], "structure_Å": "Ir1 0.00 0.00 1.60; Cl2 2.24 -1.75 2.24; Al(s) -0.79 -1.23 -0.17; Al(s) 1.05 1.56 0.10; Ir(s) -1.59 1.41 -0.14; Ir(s) 1.84 -1.03 -0.08; Al(s) 2.68 -3.46 0.04; I(l) -2.42 -0.60 2.54; I(l) 4.45 1.31 2.48; I(l) 4.91 -4.99 2.22"}}, "run_times": ["a search for a fragment's layers with the learned potential PET-MAD (74 atoms): 1,020 s on 16 vCPUs (AMD EPYC).", "anneals by molecular dynamics, and relaxations with a learned potential, and not DFT (68 atoms): 159 s on one shared H100.", "relaxations with a learned potential, and not DFT (68 atoms): 2 s on one shared H100.", "rev-vdW-DF2 relaxation of a slab in our DFT code, 5 runs (68 atoms): 50 to 72 s each on 16 vCPUs (AMD EPYC).", "rev-vdW-DF2 single point on a slab in our DFT code, with a search for lower electronic states, 3 runs (68 to 70 atoms): 51 to 569 s each on 16 vCPUs (AMD EPYC, Intel Xeon).", "a search for a fragment's poses with the learned potential PET-MAD (66 atoms): 179 s on 16 vCPUs (Intel Xeon).", "a search for a step's saddles with the learned potential PET-MAD, 2 runs (66 to 70 atoms): 608 to 799 s each on 16 vCPUs (AMD EPYC).", "a search for a fragment's poses among spectators with the learned potential PET-MAD (70 atoms): 200 s on 16 vCPUs (AMD EPYC).", "rev-vdW-DF2 search for a saddle and its ends in our DFT code, with the learned potential PET-MAD choosing the steps (70 atoms): 856 s on 16 vCPUs (AMD EPYC).", "r²SCAN+rVV10 single point on a slab in our DFT code, with a search for lower electronic states, 2 runs (68 to 70 atoms): 123 to 140 s each on 16 vCPUs (AMD EPYC, Intel Xeon).", "optB88-vdW single point on a slab in our DFT code, with a search for lower electronic states, 2 runs (68 to 70 atoms): 53 to 56 s each on 16 vCPUs (AMD EPYC).", "RPBE single point on a slab in our DFT code, with a search for lower electronic states, 2 runs (68 to 70 atoms): 31 to 34 s each on 16 vCPUs (AMD EPYC).", "rev-vdW-DF2 force constants of an adsorbate by finite differences in our DFT code (70 atoms): 149 s on 16 vCPUs (Intel Xeon)."]}